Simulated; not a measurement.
{"title": "A matched pair for the selective deposition of Mo: MoOCl₄, with no inhibitor, on NiSi(010) and on SiO₂", "precursor": "MoOCl₄ [tetrachlorooxomolybdenum]", "co-reactant": "H₂ [hydrogen]", "series": ["Selective deposition: MoOCl₄ [tetrachlorooxomolybdenum], with no inhibitor, on two surfaces. The first is each member in turn, and the second is amorphous SiO₂ with 4.1 OH per nm²", "Selective deposition: each precursor, with no inhibitor, on two surfaces. The first is bare NiSi(010), in the setting Pnma, whose b is the shortest axis, and the second is amorphous SiO₂ with 4.1 OH per nm²"], "method": "Plane-wave PAW DFT, on periodic slabs. Learned potentials quenched any glass and proposed the poses and paths, and r²SCAN+rVV10 refined the lowest, so it gives the structures, bond lengths and charges. The other functionals' energies are single points on those structures, with hybrids only where the slab has a gap. A lower pose or path may exist, and only a few sorts of first reaction were searched.", "known_errors": "Such calculations failed our test of whether they predict a measured selectivity. A kinetic rule, which we fixed beforehand, turned their energies into a call of growth on one surface, on the other, or with no selectivity. It was right for 22 of 50 published cases (44%), where always saying “no selectivity” is right for 25. Of the 25 selective cases it got 6 and had 3 backwards, and it called 9 of the other 25 selective. Where all the functionals agreed it was right for 19 of 38. On 24 further cases it got 11, as does that same guess. This tests the slabs, the energies and that rule together, and says nothing of any one energy's accuracy. The simpler comparisons of rates that are given here weren't tested themselves, and neither they nor the methods' agreement should be read as a forecast of whether or where a film grows. Each surface is one small, ideal patch, which is taken to stay as it is. A rate is that of the most reactive site that was found, however scarce, so a face with few such sites can seem as reactive as one with many. Steps, grain boundaries, dirt, later reactions, the precursor's decomposition in the gas and the growth of nuclei are left out, so a ratio of first steps' rates isn't a film's selectivity. This method's transition states missed our check against measurements: r²SCAN+rVV10 put 18 of 19, mostly of small molecules on silicon and metals, lower against the gas than experiments do, and was off by 0.38 eV on average (76% of their mean size, or 3.7 decades in a rate at 250 °C), and rev-vdW-DF2 by 0.30 eV (59%). A second check judged r²SCAN+rVV10's mean errors by pass marks that we fixed beforehand. Its measurements are mostly of small molecules, and its desorptions mostly of weakly bound ones, near 200 K. The 55 free-energy barriers to desorption from metals were 22% off, mostly too high, which passes, but is no better than guessing one value for all (rev-vdW-DF2 was 30% off, mostly too low, and misses). Without Au and Ag r²SCAN+rVV10's error is 32%, which would miss. The 31 on bare oxides and graphite were 18% off, which passes (rev-vdW-DF2 was 29% off, and misses). The 20 prefactors of desorption were 1.5 decades off, mostly too high, which only just passes, but is no better than guessing one value for all. The 16 free-energy barriers to a first reaction on metals were 26% off, mostly too low, which misses (rev-vdW-DF2 was 26% off, mostly too low, and misses). The 14 free-energy barriers to a layer's decomposition on metals were 51% off, mostly too high, which misses, and is no better than guessing one value for all (rev-vdW-DF2 was 50% off, and misses). The worst was four times too high, in a perfect layer that left its fragments no free site, and 3 more layers gave no value. The 10 chances that a precursor reacts at a collision were 4.2 decades off, too high in 8, which misses, and is no better than guessing one value for all (rev-vdW-DF2 was 4.0 decades off, too high in 8, and misses). About half of those references are our estimates from the dose that saturates a face, whereas the calculation is for its best site. The 12 chances that H₂ or CH₄ reacts at a collision with a metal were 1.6 decades off, too high in 12, which passes (rev-vdW-DF2 was 1.0 decades off, too high in 10, and passes). The 43 full layers' densities were 27% off, which misses. On metals the outcome was right for 42 of 43 molecules that react on heating, and 18 of 27 that leave whole, which misses. Another 5 of its slowest cases hadn't ended. No rate was checked for a precursor of Mo, Ru or Hf, on a native oxide, or for any precursor on a layer. The NiSi(010) slab isn't in its lowest form. The values here count from the slab as it was prepared, unless they say otherwise. We didn't test whether a state has taken a lower form. The SiO₂ slab isn't in its lowest form. The values here count from the slab as it was prepared, unless they say otherwise.", "definitions": "Energies are electronic ones, in eV, with no zero-point term. A binding energy, a top and a reaction energy count from the surface and the molecule apart, and are negative where they lie lower. A reaction's top is its highest saddle, or what stands in for one, and its products may lie higher still. Its barrier is that top above the whole molecule's bound state, as it's given. No barrier was searched between that state and the gas or a path's start, so the desorption barrier is taken as the binding's size. A reaction's values are those of the site where its path was followed, and its product may lie lower at another. A table of the fastest reaction's rates takes each method's own fastest at each temperature. A star marks what is bound to the surface, and ·H a molecule or ligand that has taken up a hydrogen.", "rates": {"about": "Rates are by transition-state theory, from each named method's energies on r²SCAN+rVV10's structures, with a value for each temperature. The spread is the range of the methods' logarithms. rev-vdW-DF2 and optB88-vdW are close kin, so their agreement shows little. Gases are ideal, with their translation, rigid rotation, symmetry number and spin. Calculated vibrations are r²SCAN+rVV10's harmonic ones, of the whole molecule and of the surface's light atoms that it engages. A small imaginary one counts as real, and any under 50 cm⁻¹ is raised to that. Estimated vibrations come from a rule of ours, which turns a gas's rigid motions into soft vibrations and is fitted to calculated ones, so their prefactors are only typical ones. On 919 calculated states, most of them outside that fit, it misses the free energy's thermal part by 12% on average (about 13-fold in a rate at 280 °C), and by far more with bulky ligands, so it's shifted to match a like calculated state where there is one. Where H₂ meets a precursor's fragment, the estimate for a top or an added product is instead the median of the like calculated ones, which misses those by 7% on average. Every site is taken to cover 0.2 nm², to match the calculated one, to ignore its neighbours and to trap each molecule that strikes it while it's empty. Desorption follows from that by detailed balance. “At once” marks a constant over kT/h, about 10¹³ s⁻¹, where this theory fails and no spread is given. A reaction's rate is how fast an unreacted site is converted for good, if that were its only reaction. A product can fall back until its by-product leaves, or until a further step uses it up, which is assumed to take a second. Only the time that a site spends unreacted is counted, so a rate can exceed that step's. An H atom that splits off an arriving molecule on a metal is assumed not to return. The rate includes the wait for a molecule, so it can't exceed the collisions, and methods that all reach that limit may still differ on the barrier. Tunnelling, other conformers and a weakly bound molecule's free gliding are left out, so the spread isn't the whole error. These are single steps on an ideal face, and not rates of growth.", "celsius": [250, 400, 550], "pressures_Pa": {"precursor": 10, "co-reactant": 100}}, "surfaces": {"NiSi(010)": {"is": "bare NiSi(010), in the setting Pnma, whose b is the shortest axis", "note": "This five-layer slab takes a (1×2) distortion of up to 0.5 Å, which is calculated and not a measured one, and an adsorbate can change it.", "work_function_eV": {"r²SCAN+rVV10": 4.78}}, "SiO₂": {"is": "amorphous SiO₂ with 4.1 OH per nm²", "note": "This is one patch of 1.5 nm² of one glass, whose sites differ from each other and from other patches'. It has strained small rings, and hollows about 5 Å deep.", "slab's_band_edges_from_the_vacuum_eV": {"r²SCAN+rVV10": {"highest_filled": -8.15, "lowest_empty": -1.93}, "HSE06-D3(BJ)": {"highest_filled": -9.09, "lowest_empty": -1.75}}}}, "precursor_on_the_clean_surfaces": {"NiSi(010)": {"cell": "1.13 nm², 80 atoms before the gas, 3×3 k-points and 540 eV", "whole_molecule": {"held_by": "1 bond between its O and the face's Si, 2 bonds between its Cl and the face's Si and 1 bond between its Cl and the face's Ni", "shortest_distances_Å": {"its O to the face's Si": 1.63, "its Cl to the face's Si": 2.22, "its Cl to the face's Ni": 2.28}, "its_most_stretched_bond": "Mo–O, by 15%", "bader_charge_of_the_bound_molecule_e": -1.97, "binding_energy_eV": {"r²SCAN+rVV10": -4.64, "rev-vdW-DF2": -3.64, "optB88-vdW": -3.72, "spread": "1.00 eV (22%)"}, "vibrations": "calculated", "desorption": {"log10_prefactor_per_second_at_400_C": 17.5, "log10_rate_constant_per_second": {"r²SCAN+rVV10": [-25.9, -16.2, -10.1], "rev-vdW-DF2": [-16.2, -8.7, -3.9], "optB88-vdW": [-17.0, -9.3, -4.4], "spread": [9.7, 7.5, 6.2]}}}, "fastest_reaction_by_r²SCAN+rVV10_at_400_C": {"equation": "MoOCl₄ → MoOCl₃* + Cl*", "doubts": ["Some of these results are doubtful; see the notes after them."], "sort": "scission of its Mo–Cl bond", "lengths_at_its_top_Å": {"Mo–Cl, parting": 3.24}, "bader_charge_of_the_gas's_atoms_at_its_end_e": -2.18, "barrier_eV": {"r²SCAN+rVV10": 0.36, "rev-vdW-DF2": 0.05, "optB88-vdW": 0.08, "spread": "0.31 eV (86%)"}, "top_eV": {"r²SCAN+rVV10": -4.28, "rev-vdW-DF2": -3.59, "optB88-vdW": -3.64, "spread": "0.69 eV (16%)"}, "reaction_energy_eV": {"r²SCAN+rVV10": -4.86, "rev-vdW-DF2": -4.08, "optB88-vdW": -4.19, "spread": "0.78 eV (16%)"}, "vibrations": "calculated", "log10_prefactor_per_second_at_400_C": 12.2, "notes_on_the_results": {"doubts": ["By r²SCAN+rVV10 at 400 °C its product mostly falls back, so its rate rests on the assumed further step, and would be higher if that is quicker, as when its parts move apart on the metal or one of them desorbs.", "Its reaction energy is that of a lower form of the product, to which no way was calculated."]}}, "log10_rate_of_the_fastest_reaction_per_site_per_second": {"r²SCAN+rVV10": [2.4, 1.9, 1.6], "rev-vdW-DF2": [4.0, 3.4, 2.9], "optB88-vdW": [4.1, 3.6, 3.1], "spread": [1.7, 1.7, 1.5]}}, "SiO₂": {"cell": "1.45 nm², 101 atoms before the gas, 1×1 k-points and 540 eV", "whole_molecule": {"held_by": "1 bond between its Mo and the face's O and 1 hydrogen bond between its Cl and the face's H", "shortest_distances_Å": {"its Mo to the face's O": 2.42, "its Cl to the face's H": 2.36}, "its_most_stretched_bond": "Mo–Cl, by 4%", "bader_charge_of_the_bound_molecule_e": -0.02, "binding_energy_eV": {"r²SCAN+rVV10": -0.96, "rev-vdW-DF2": -0.78, "optB88-vdW": -0.95, "HSE06-D3(BJ)": -0.97, "ωB97M-V": -0.99, "spread": "0.21 eV (22%)"}, "vibrations": "calculated", "desorption": {"log10_prefactor_per_second_at_400_C": 17.2, "log10_rate_constant_per_second": {"r²SCAN+rVV10": [9.2, 11.0, 12.1], "rev-vdW-DF2": [10.9, 12.3, 13.2], "optB88-vdW": [9.3, 11.0, 12.1], "HSE06-D3(BJ)": [9.0, 10.9, 12.0], "ωB97M-V": [8.9, 10.7, 11.9], "spread": [2.0, 1.6, 1.3]}}}, "fastest_reaction_by_r²SCAN+rVV10_at_400_C": {"equation": "O–H* + MoOCl₄ → O–MoOCl₃* + HCl", "doubts": ["Some of these results are doubtful; see the notes after them."], "sort": "exchange of its Cl with the face's O–H", "lengths_at_its_top_Å": {"O–Mo, forming": 3.18}, "barrier_eV": {"r²SCAN+rVV10": 0.66, "rev-vdW-DF2": 0.58, "optB88-vdW": 0.61, "HSE06-D3(BJ)": 0.63, "ωB97M-V": 0.68, "spread": "0.10 eV (15%)"}, "top_eV": {"r²SCAN+rVV10": -0.3, "rev-vdW-DF2": -0.2, "optB88-vdW": -0.33, "HSE06-D3(BJ)": -0.34, "ωB97M-V": -0.31, "spread": "0.14 eV (47%)"}, "reaction_energy_with_the_by_product_in_the_gas_eV": {"r²SCAN+rVV10": 0.03, "rev-vdW-DF2": 0.08, "optB88-vdW": -0.03, "HSE06-D3(BJ)": -0.04, "ωB97M-V": -0.06, "spread": "0.14 eV"}, "the_same_with_the_product_settled_to_a_lower_form_which_the_rates_do_not_use_eV": {"r²SCAN+rVV10": -0.5, "rev-vdW-DF2": -0.35, "optB88-vdW": -0.5, "HSE06-D3(BJ)": -0.54, "ωB97M-V": -0.63, "spread": "0.28 eV (56%)"}, "desorption_barrier_of_the_by_product_eV": {"r²SCAN+rVV10": 0.5, "rev-vdW-DF2": 0.4, "optB88-vdW": 0.44, "HSE06-D3(BJ)": 0.42, "ωB97M-V": 0.36, "spread": "0.14 eV (28%)"}, "vibrations": "calculated", "log10_prefactor_per_second_at_400_C": 13.0, "notes_on_the_results": {"doubts": ["Its top is that of an earlier step, on the one way that DFT traced back from its path's start, and another way might be lower."]}}, "log10_rate_of_the_fastest_reaction_per_site_per_second": {"r²SCAN+rVV10": [1.4, 1.0, 0.8], "rev-vdW-DF2": [0.5, 0.3, 0.2], "optB88-vdW": [1.8, 1.3, 1.0], "HSE06-D3(BJ)": [1.9, 1.4, 1.1], "ωB97M-V": [1.6, 1.1, 0.9], "spread": [1.4, 1.1, 0.9]}, "other_reactions": [{"equation": "O–H* + MoOCl₄ → O–MoCl₄(OH)*", "doubts": ["Some of these results are doubtful; see the notes after them."], "r²SCAN+rVV10": {"top_eV": -0.11, "reaction_energy_eV": -0.13}, "notes_on_the_results": {"doubts": ["At 400 °C its product mostly falls back.", "Its product is only a shoulder just past the saddle, and no settled form of it was found."]}}]}}, "co_reactant_on_the_clean_surface": {"NiSi(010)": {"cell": "1.13 nm², 80 atoms before the gas, 3×3 k-points and 510 eV", "whole_molecule": {"held_by": "no bond or hydrogen bond, going by distances", "shortest_distances_Å": {"its H to the face's Ni": 1.68}, "its_most_stretched_bond": "H–H, by 10%", "bader_charge_of_the_bound_molecule_e": -0.03, "binding_energy_eV": {"r²SCAN+rVV10": -0.33, "rev-vdW-DF2": -0.17, "optB88-vdW": -0.1, "spread": "0.23 eV (70%)"}, "vibrations": "calculated", "desorption": {"log10_rate_constant_per_second": {"r²SCAN+rVV10": [12.7, "at once", "at once"], "rev-vdW-DF2": ["at once", "at once", "at once"], "optB88-vdW": ["at once", "at once", "at once"]}}}, "fastest_reaction_by_r²SCAN+rVV10_at_400_C": {"equation": "H₂ → H* + H*", "doubts": ["Some of these results are doubtful; see the notes after them."], "sort": "scission of its H–H bond", "lengths_at_its_top_Å": {"H–H, parting": 1.44}, "bader_charge_of_the_gas's_atoms_at_its_end_e": -1.34, "barrier_eV": {"r²SCAN+rVV10": 0.45, "rev-vdW-DF2": 0.42, "optB88-vdW": 0.44, "spread": "0.03 eV (7%)"}, "top_eV": {"r²SCAN+rVV10": 0.12, "rev-vdW-DF2": 0.24, "optB88-vdW": 0.34, "spread": "0.22 eV (183%)"}, "reaction_energy_eV": {"r²SCAN+rVV10": -1.33, "rev-vdW-DF2": -1.05, "optB88-vdW": -1.06, "spread": "0.28 eV (21%)"}, "vibrations": "calculated", "log10_prefactor_per_second_at_400_C": 12.9, "notes_on_the_results": {"doubts": ["By r²SCAN+rVV10 at 400 °C its H could return within a second, so its rate holds only if that H is carried off.", "Its reaction energy is that of a lower form of the product, to which no way was calculated."]}}, "log10_rate_of_the_fastest_reaction_per_site_per_second": {"r²SCAN+rVV10": [2.9, 3.2, 3.3], "rev-vdW-DF2": [1.7, 2.2, 2.6], "optB88-vdW": [0.8, 1.5, 2.0], "spread": [2.1, 1.7, 1.3]}}}, "co_reactant_on_what_the_precursor_leaves_at_250_C": {"SiO₂": {"the_fragment": "It's the product of O–H* + MoOCl₄ → O–MoOCl₃* + HCl. The fragment is taken as given. By r²SCAN+rVV10 at 250 °C and 10 Pa it forms at 10^1.4 s⁻¹ for each site. That first reaction has doubts of its own. An atom that is called the face's may be the fragment's.", "cell": "1.45 nm², 105 atoms before the gas, 1×1 k-points and 540 eV", "whole_molecule": {"held_by": "no bond or hydrogen bond, going by distances", "shortest_distances_Å": {"its H to the face's Cl": 3.47}, "bader_charge_of_the_bound_molecule_e": 0.0, "binding_energy_eV": {"r²SCAN+rVV10": -0.02, "rev-vdW-DF2": -0.02, "optB88-vdW": -0.03, "HSE06-D3(BJ)": -0.04, "ωB97M-V": -0.03, "spread": "0.02 eV"}, "vibrations": "calculated", "desorption": {"log10_prefactor_per_second_at_400_C": 11.1, "log10_rate_constant_per_second": {"r²SCAN+rVV10": [12.0, 11.8, 11.6], "rev-vdW-DF2": [11.9, 11.8, 11.6], "optB88-vdW": [11.9, 11.7, 11.6], "HSE06-D3(BJ)": [11.8, 11.7, 11.5], "ωB97M-V": [11.9, 11.7, 11.6], "spread": [0.2, 0.1, 0.1]}}}, "fastest_reaction_by_r²SCAN+rVV10_at_400_C": {"equation": "MoOCl₃* + H₂ → MoHOCl₂* + HCl", "sort": "transfer of its hydrogen to the fragment's Cl", "lengths_at_its_top_Å": {"H–H, parting": 0.79, "H–Cl, forming": 2.05, "Mo–H, forming": 2.06}, "barrier_eV": {"r²SCAN+rVV10": 1.24, "rev-vdW-DF2": 1.26, "optB88-vdW": 1.28, "HSE06-D3(BJ)": 1.26, "ωB97M-V": 1.21, "spread": "0.07 eV (6%)"}, "top_eV": {"r²SCAN+rVV10": 1.21, "rev-vdW-DF2": 1.24, "optB88-vdW": 1.25, "HSE06-D3(BJ)": 1.22, "ωB97M-V": 1.18, "spread": "0.07 eV (6%)"}, "reaction_energy_with_the_by_product_in_the_gas_eV": {"r²SCAN+rVV10": 1.04, "rev-vdW-DF2": 1.02, "optB88-vdW": 1.09, "HSE06-D3(BJ)": 0.84, "ωB97M-V": 0.74, "spread": "0.35 eV (34%)"}, "desorption_barrier_of_the_by_product_eV": {"r²SCAN+rVV10": 0.39, "rev-vdW-DF2": 0.35, "optB88-vdW": 0.45, "HSE06-D3(BJ)": 0.42, "ωB97M-V": 0.39, "spread": "0.10 eV (26%)"}, "vibrations": "calculated", "log10_prefactor_per_second_at_400_C": 8.9}, "log10_rate_of_the_fastest_reaction_per_site_per_second": {"r²SCAN+rVV10": [-8.8, -6.0, -4.2], "rev-vdW-DF2": [-9.0, -6.2, -4.3], "optB88-vdW": [-9.1, -6.2, -4.4], "HSE06-D3(BJ)": [-8.8, -6.0, -4.2], "ωB97M-V": [-8.5, -5.8, -4.0], "spread": [0.6, 0.4, 0.4]}, "other_reactions": [{"equation": "MoOCl₃* + H₂ → MoHCl₃(OH)*", "r²SCAN+rVV10": {"top_eV": 2.19, "reaction_energy_eV": 1.09}, "notes_on_the_results": {"doubts": ["At 400 °C its product mostly falls back."]}}]}}, "comparison": {"about": "These are calculated steps on ideal slabs, and no forecast of whether or where a film grows, even where the methods agree. A rule that we built on such steps called 22 of 50 published cases of selective deposition rightly (44%), where always saying “no selectivity” gets 25. What follows comes from the same states as the rates above. The precursor's uptake is how often an empty site gains it for at least a second. Where the bound molecule stays that long, every collision is assumed to count, less any that a calculated saddle before that state turns back. Otherwise it's the collisions times the chance of its likeliest reaction that leaves its central atom there. It has a range where a product can fall back or carry that atom off, or where the whole molecule, if it ignored its neighbours, would fill most sites but leaves within a second, as the further step that uses that state up takes a second or no time. Where r²SCAN+rVV10 has a by-product leave within that second, its calculated exit is the further step, and gives no range.", "log10_of_the_precursor's_uptake_on_NiSi(010)_over_that_on_SiO₂": {"r²SCAN+rVV10": [2.7, 3.1, 3.3], "rev-vdW-DF2": [3.6, 3.8, 3.8], "optB88-vdW": [2.4, 2.8, 3.0], "spread": [1.2, 1.0, 0.8]}, "at_400_C": "By r²SCAN+rVV10, on NiSi(010) the precursor binds by 4.6 eV and stays, and is assumed to be taken up at every collision, which is an upper limit, as any barrier on its way in is left out. On SiO₂ the precursor is taken up by reacting (O–H* + MoOCl₄ → O–MoOCl₃* + HCl), at about 10^1 s⁻¹. On SiO₂ that reaction may have an easier way than the one that is given, so the rate may be too low. Its calculated uptake is at least tenfold faster on NiSi(010) by all 3 methods. It's over 1 s⁻¹ on both by all 3 methods."}, "run_times": {"about": "Measured hours of all the calculations that this pair draws on, most of which other records share. A card is a GPU.", "programs": ["dft", "dft", "PET-MAD-S 1.6.0", "simple-dftd3 1.7"], "r²SCAN+rVV10": {"core_hours": 354.24}, "rev-vdW-DF2": {"core_hours": 18.69}, "optB88-vdW": {"core_hours": 19.94}, "HSE06-D3(BJ)": {"core_hours": 8.16, "card_hours": 0.06}, "ωB97M-V": {"core_hours": 15.48, "card_hours": 0.13}, "searches, and other runs": {"core_hours": 158.05, "card_hours": 0.1}}}